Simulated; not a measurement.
{"material": "amorphous Ga₀.₆Y₀.₄O₁.₅ on SiGe", "family": "amorphous insulators on silicon, germanium and other cubic channels", "design": {"channel": "SiGe", "host": "Ga", "guest": "Y", "share": 0.4, "nitrogen": 0}, "what": "one cell of amorphous Ga₀.₆Y₀.₄O₁.₅", "formula": "Ga26Y18O66", "method": "Quenched from the melt with the learned potential PET-MAD, which also gave the vibrations, and relaxed with its cell in r²SCAN (our DFT code). The gap with vibrations is from one snapshot, so its difference from the gap at rest is noisy. A gap is at Γ. It passes over one filled level for every 20 anions, and up to as many empty ones that are spread over fewer than ten atoms. The optical permittivity is from r²SCAN in VASP.", "check_against_measurements": {"summary": "This method failed its check, against internal photoemission from one group on 12 channels and photoemission from seven groups on silicon. Between channels, a change in the insulator's conduction edge over the channel's valence edge was 0.68 eV off (root mean square), where 0.5 was allowed and predicting no change gives 0.70. A change of insulator was 0.69 eV off for electrons, against 0.64, and 0.87 for holes, against 0.92. Without silica, both were about twice as far off as predicting no change. Against internal photoemission, the conduction edges of insulators other than silica lay 0.5 eV too low on silicon, on average, and 0.5 eV too high on germanium. Barriers for holes were 0.7 eV too high on average, and Al₂O₃'s and HfO₂'s on silicon 0.9 to 2.3 eV too high. Nine of the alloy channels weren't compared, SiGe among them. The channel's gap, which the barrier for electrons subtracts, is unchecked, as are the density, the permittivity and the bonds.", "properties": {}}, "caveats": ["By our own rule, a cell is partly crystallised if its cations' strongest Bragg peak is over half a perfect crystal's. Glassy ones have 0.15 to 0.4 of it, and some lie between.", "The hybrid's gaps of these glasses can miss those of real films by about 2 eV either way. Silica's is 9.9 eV against a measured 8.9 (Afanas'ev and Stesmans, 2000)."], "quench_ps": 13.8, "partly_crystallised": false, "density_g_cm3": 5.009, "optical_permittivity_zz": 3.544, "gap_ev": {"r2scan": 3.467, "hse06": 4.566, "dielectric_dependent_pbe0": 5.617, "dielectric_dependent_pbe0_with_vibrations": 5.445}, "cations": {"Ga": {"anions_around": 4.308, "median_bond_angstrom": 1.875}, "Y": {"anions_around": 6.778, "median_bond_angstrom": 2.318}}, "largest_force_left_ev_angstrom": 0.05, "structure_from_learned_potential": {"lattice_angstrom": [[11.459, 0.0, 0.0], [0.0, 11.459, 0.0], [0.0, 0.0, 11.459]], "sites_fractional": [["O", 0.8312, 0.1753, 0.1584], ["O", 0.1069, 0.3898, 0.4183], ["O", 0.5226, 0.4132, 0.9258], ["Y", 0.9361, 0.4188, 0.4802], ["O", 0.3334, 0.6576, 0.8294], ["Ga", 0.5203, 0.9709, 0.9929], ["O", 0.5523, 0.2105, 0.4712], ["O", 0.016, 0.1678, 0.3114], ["O", 0.062, 0.2288, 0.6531], ["Y", 0.218, 0.5115, 0.522], ["O", 0.9803, 0.6987, 0.1999], ["Ga", 0.4258, 0.2423, 0.5776], ["O", 0.6919, 0.4605, 0.7747], ["O", 0.3279, 0.3294, 0.4807], ["Ga", 0.8456, 0.6208, 0.2345], ["O", 0.8151, 0.5135, 0.3483], ["Ga", 0.9993, 0.8476, 0.7792], ["Ga", 0.6863, 0.2976, 0.4781], ["Ga", 0.9407, 0.7054, 0.5256], ["Ga", 0.4433, 0.4396, 0.4172], ["Ga", 0.2693, 0.7657, 0.7201], ["O", 0.7272, 0.6171, 0.9468], ["O", 0.6074, 0.4344, 0.4279], ["Ga", 0.8566, 0.1365, 0.3163], ["O", 0.8714, 0.5026, 0.1247], ["O", 0.3867, 0.0842, 0.5846], ["O", 0.3105, 0.3597, 0.9384], ["O", 0.4764, 0.779, 0.2132], ["O", 0.5634, 0.6667, 0.7127], ["O", 0.6045, 0.6875, 0.4061], ["O", 0.4173, 0.3274, 0.281], ["Ga", 0.9337, 0.9482, 0.028], ["O", 0.2326, 0.8265, 0.0247], ["O", 0.8125, 0.0373, 0.9777], ["O", 0.2991, 0.1303, 0.8205], ["O", 0.2378, 0.9167, 0.7668], ["Ga", 0.3556, 0.6696, 0.2376], ["Y", 0.7609, 0.6494, 0.7477], ["Y", 0.589, 0.6797, 0.0755], ["O", 0.365, 0.6052, 0.0859], ["Y", 0.419, 0.4166, 0.1004], ["O", 0.2581, 0.7057, 0.562], ["O", 0.8019, 0.5969, 0.5666], ["O", 0.5956, 0.4943, 0.1349], ["O", 0.7624, 0.3382, 0.0006], ["Y", 0.7406, 0.3753, 0.1937], ["O", 0.015, 0.006, 0.7997], ["Ga", 0.3672, 0.0044, 0.7264], ["Y", 0.9338, 0.6296, 0.0028], ["O", 0.6108, 0.2228, 0.1898], ["O", 0.6964, 0.8654, 0.7351], ["O", 0.8261, 0.0614, 0.6376], ["O", 0.2313, 0.7646, 0.2734], ["Y", 0.34, 0.9298, 0.21], ["Ga", 0.0706, 0.0651, 0.2031], ["O", 0.0591, 0.8285, 0.4407], ["Y", 0.4669, 0.7184, 0.5308], ["Ga", 0.2139, 0.7964, 0.4326], ["Ga", 0.2637, 0.6803, 0.9764], ["O", 0.035, 0.5806, 0.5244], ["O", 0.8011, 0.2809, 0.3675], ["O", 0.1353, 0.5671, 0.962], ["Ga", 0.9563, 0.1265, 0.7029], ["Y", 0.4675, 0.2238, 0.8696], ["O", 0.5377, 0.8151, 0.9419], ["Y", 0.7079, 0.0535, 0.8048], ["O", 0.6136, 0.2135, 0.7376], ["O", 0.5062, 0.0032, 0.8125], ["O", 0.3758, 0.0197, 0.0411], ["Ga", 0.5459, 0.8217, 0.779], ["Ga", 0.6791, 0.4588, 0.9411], ["O", 0.2166, 0.3788, 0.1586], ["O", 0.4248, 0.526, 0.5684], ["Ga", 0.0879, 0.5728, 0.7909], ["O", 0.6014, 0.1198, 0.968], ["O", 0.3544, 0.8738, 0.4295], ["O", 0.0528, 0.0698, 0.0384], ["Ga", 0.7394, 0.3134, 0.736], ["Ga", 0.6991, 0.5721, 0.4466], ["Y", 0.7721, 0.9139, 0.5479], ["Ga", 0.5091, 0.1968, 0.305], ["Ga", 0.6926, 0.1045, 0.102], ["Ga", 0.9729, 0.8194, 0.3029], ["O", 0.4608, 0.0475, 0.3202], ["O", 0.9326, 0.5758, 0.8181], ["O", 0.7342, 0.7269, 0.186], ["Y", 0.4509, 0.5096, 0.7602], ["Ga", 0.1714, 0.4067, 0.0103], ["O", 0.3973, 0.3208, 0.712], ["O", 0.9038, 0.7959, 0.6566], ["Y", 0.2099, 0.996, 0.9375], ["O", 0.9483, 0.8177, 0.9373], ["O", 0.113, 0.7307, 0.7646], ["O", 0.847, 0.7776, 0.4053], ["O", 0.8495, 0.2137, 0.8049], ["Ga", 0.4555, 0.9911, 0.472], ["Y", 0.9139, 0.2235, 0.9825], ["O", 0.62, 0.9615, 0.1329], ["O", 0.4204, 0.8442, 0.674], ["O", 0.5865, 0.9034, 0.4914], ["Y", 0.2083, 0.2742, 0.3164], ["O", 0.0689, 0.321, 0.9243], ["O", 0.7765, 0.0099, 0.3671], ["Y", 0.1944, 0.2899, 0.7713], ["Y", 0.6505, 0.8595, 0.298], ["O", 0.3553, 0.5621, 0.3551], ["O", 0.9652, 0.9394, 0.195], ["O", 0.1841, 0.4762, 0.7107], ["O", 0.2215, 0.077, 0.2439], ["O", 0.7932, 0.3339, 0.5878]]}, "structure_after_r2scan": {"lattice_angstrom": [[11.451, 0.103, -0.26], [0.103, 11.263, 0.19], [-0.26, 0.19, 11.497]], "sites_fractional": [["O", 0.8318, 0.1723, 0.1592], ["O", 0.1216, 0.3869, 0.4205], ["O", 0.5147, 0.4068, 0.9282], ["Y", 0.9545, 0.3826, 0.4909], ["O", 0.336, 0.6561, 0.8273], ["Ga", 0.5195, 0.9728, 0.9885], ["O", 0.5639, 0.1946, 0.4686], ["O", 0.0223, 0.1626, 0.3128], ["O", 0.0327, 0.2513, 0.6418], ["Y", 0.2223, 0.5134, 0.5225], ["O", 0.9853, 0.6977, 0.2113], ["Ga", 0.45, 0.2432, 0.5958], ["O", 0.6741, 0.4669, 0.7831], ["O", 0.3469, 0.3264, 0.4849], ["Ga", 0.8551, 0.6162, 0.2477], ["O", 0.8216, 0.508, 0.3638], ["Ga", 0.0002, 0.8502, 0.7804], ["Ga", 0.6942, 0.2842, 0.4771], ["Ga", 0.919, 0.6795, 0.5436], ["Ga", 0.4465, 0.4389, 0.4183], ["Ga", 0.2652, 0.7651, 0.7131], ["O", 0.7293, 0.6183, 0.9545], ["O", 0.6093, 0.4246, 0.4199], ["Ga", 0.8658, 0.1234, 0.3152], ["O", 0.881, 0.4987, 0.1393], ["O", 0.3925, 0.088, 0.5797], ["O", 0.3048, 0.3387, 0.9469], ["O", 0.4777, 0.7785, 0.2076], ["O", 0.5598, 0.6737, 0.7167], ["O", 0.5989, 0.6816, 0.402], ["O", 0.4192, 0.323, 0.2798], ["Ga", 0.9348, 0.9466, 0.03], ["O", 0.2389, 0.8258, 0.016], ["O", 0.812, 0.0386, 0.973], ["O", 0.285, 0.1293, 0.8064], ["O", 0.2299, 0.9167, 0.7593], ["Ga", 0.3554, 0.6702, 0.2337], ["Y", 0.7544, 0.6581, 0.7604], ["Y", 0.5924, 0.6826, 0.0795], ["O", 0.3688, 0.6015, 0.0864], ["Y", 0.421, 0.4094, 0.1012], ["O", 0.2547, 0.7103, 0.555], ["O", 0.776, 0.6101, 0.5797], ["O", 0.6037, 0.4892, 0.1241], ["O", 0.7664, 0.3401, 0.006], ["Y", 0.7508, 0.3701, 0.1985], ["O", 0.0103, 0.0142, 0.793], ["Ga", 0.3565, 0.0058, 0.7169], ["Y", 0.9381, 0.6254, 0.0111], ["O", 0.6098, 0.226, 0.183], ["O", 0.6948, 0.8705, 0.7427], ["O", 0.8099, 0.0738, 0.6311], ["O", 0.2377, 0.7747, 0.2664], ["Y", 0.3484, 0.9354, 0.2039], ["Ga", 0.0761, 0.0595, 0.2069], ["O", 0.0779, 0.8796, 0.4192], ["Y", 0.4717, 0.7208, 0.5309], ["Ga", 0.2203, 0.8134, 0.423], ["Ga", 0.267, 0.677, 0.9701], ["O", 0.025, 0.5622, 0.5399], ["O", 0.8125, 0.2665, 0.3762], ["O", 0.1376, 0.564, 0.9609], ["Ga", 0.9383, 0.1391, 0.7008], ["Y", 0.448, 0.2209, 0.8755], ["O", 0.5356, 0.8164, 0.9403], ["Y", 0.6985, 0.0583, 0.8], ["O", 0.5924, 0.2261, 0.7121], ["O", 0.4986, 0.0096, 0.8087], ["O", 0.3766, 0.0315, 0.0303], ["Ga", 0.5414, 0.8278, 0.7784], ["Ga", 0.6694, 0.4598, 0.9532], ["O", 0.2158, 0.3797, 0.1591], ["O", 0.4331, 0.5273, 0.5677], ["Ga", 0.0817, 0.5715, 0.7905], ["O", 0.6021, 0.1244, 0.9601], ["O", 0.3662, 0.8772, 0.4252], ["O", 0.0554, 0.0668, 0.0392], ["Ga", 0.7228, 0.3263, 0.7304], ["Ga", 0.6972, 0.5623, 0.4474], ["Y", 0.7772, 0.9142, 0.5488], ["Ga", 0.5193, 0.1943, 0.3039], ["Ga", 0.6924, 0.1065, 0.0984], ["Ga", 0.9772, 0.8212, 0.3102], ["O", 0.4772, 0.0403, 0.3144], ["O", 0.9294, 0.5746, 0.8259], ["O", 0.7368, 0.7229, 0.1969], ["Y", 0.4554, 0.5098, 0.7597], ["Ga", 0.1688, 0.3979, 0.0093], ["O", 0.3823, 0.3247, 0.7167], ["O", 0.9019, 0.7928, 0.6617], ["Y", 0.2047, 0.9966, 0.93], ["O", 0.9551, 0.8176, 0.9383], ["O", 0.1119, 0.7299, 0.7633], ["O", 0.861, 0.7723, 0.4147], ["O", 0.8329, 0.2195, 0.8034], ["Ga", 0.4652, 0.9964, 0.4721], ["Y", 0.911, 0.2224, 0.9806], ["O", 0.6213, 0.961, 0.1289], ["O", 0.4139, 0.8487, 0.6698], ["O", 0.5935, 0.8976, 0.4965], ["Y", 0.2213, 0.2729, 0.3175], ["O", 0.0638, 0.3191, 0.9168], ["O", 0.7795, 0.0012, 0.3664], ["Y", 0.184, 0.2935, 0.7652], ["Y", 0.648, 0.8567, 0.3008], ["O", 0.3512, 0.5603, 0.3528], ["O", 0.9598, 0.9421, 0.1948], ["O", 0.1843, 0.4813, 0.713], ["O", 0.2291, 0.0811, 0.2414], ["O", 0.7854, 0.3481, 0.5893]]}, "run_times": ["r²SCAN and HSE06 on the channel's crystal in our DFT code (8 atoms): 40 s on 16 vCPUs (AMD EPYC).", "melt, quench and vibrations of the glass with PET-MAD, 6 runs (110 atoms): 1,584 to 2,793 s each on 4 vCPUs (AMD EPYC).", "r²SCAN relaxation of the glass in our DFT code, 6 runs (110 atoms): 148 to 642 s each on 16 vCPUs (AMD EPYC).", "levels of the glass in our DFT code, once with HSE06 and twice with dielectric-dependent PBE0, 6 runs (110 atoms): 291 to 576 s each on 16 vCPUs (AMD EPYC).", "melt and quench of the insulator on the channel with PET-MAD, 10 runs (234 atoms): 599 to 1,434 s each on 16 vCPUs (AMD EPYC, Intel Xeon).", "r²SCAN relaxation of the stack in our DFT code, 10 runs (234 atoms): 164 to 559 s each on 16 vCPUs (AMD EPYC, Intel Xeon)."]}